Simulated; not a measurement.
{"formula": "Ba4In2Te2Se5", "space_group": "P4/mbm", "property": "Raman spectrum", "method": {"name": "harmonic modes at Γ, from force constants by displacements in r²SCAN+rVV10, and Born charges and Raman tensors by perturbation theory in r²SCAN, with Placzek's formula for a powder's areas at 532 nm and 300 K, off resonance", "program": "The DFT code, with our own scripts for the modes, their symmetries and their areas", "known_error": "In our tests on 40 insulators, half of 110 measured Raman lines were met within 1.4%, and nine in ten within 7%; the line of largest area was the one that is measured strongest in 8 of 10 crystals (whose spectra we took from memory), and no efficiency was set against a measured one."}, "notes": ["Strongest means of largest area. Widths aren't calculated, and a narrow line may stand taller.", "Only a few kinds of bond are examined in naming a mode's motion, so it may also stretch others.", "The values leave out spin–orbit coupling.", "The remaining notes are on the crystal's structure and ground state.", "The gap in r²SCAN+rVV10 is typically 20 to 30% too narrow, by our tests.", "With spin–orbit coupling a gap in r²SCAN+rVV10 is usually too narrow, so it needn't be nearer the real one than the gap without."], "caution": "Some of these results are doubtful; see the notes after them.", "structure": {"cell": {"a": 8.605, "c": 11.338}, "sites": [["Ba", "4e", 0, 0, 0.2867], ["Ba", "4g", 0.155, 0.655, 0], ["In", "4f", 0, 0.5, 0.345], ["Te", "4h", 0.1815, 0.6815, 0.5], ["Se", "2a", 0, 0, 0], ["Se", "8k", 0.3408, 0.8408, 0.1977]], "relaxed_in": "r²SCAN+rVV10", "starting_structure": "a calculated one from the Materials Project"}, "values": {"lines_allowed_by_symmetry": 23, "strongest_line_cm-1": 157, "strongest_line_percent_of_area": 24, "strongest_line_efficiency_1e-9_per_cm_per_sr": 1500, "total_efficiency_1e-9_per_cm_per_sr": 6300, "lines": [{"frequency_cm-1": 44, "symmetry": "Eg", "area_percent_of_strongest": null, "kinetic_energy_and_motion": "Ba 51%, Se 27%, In 18%"}, {"frequency_cm-1": 49, "symmetry": "Eg", "area_percent_of_strongest": null, "kinetic_energy_and_motion": "In 38%, Te 35%, Se 17%"}, {"frequency_cm-1": 54, "symmetry": "B1g", "area_percent_of_strongest": 4, "kinetic_energy_and_motion": "Te 96%"}, {"frequency_cm-1": 60, "symmetry": "Eg", "area_percent_of_strongest": 21, "kinetic_energy_and_motion": "Ba 75%, Se 17%"}, {"frequency_cm-1": 67, "symmetry": "Eg", "area_percent_of_strongest": 20, "kinetic_energy_and_motion": "Ba 50%, In 22%, Se 18%"}, {"frequency_cm-1": 77, "symmetry": "B1g", "area_percent_of_strongest": "<1", "kinetic_energy_and_motion": "Ba 97%"}, {"frequency_cm-1": 77, "symmetry": "B2g", "area_percent_of_strongest": 1, "kinetic_energy_and_motion": "Se 37%, In 30%, Te 24%"}, {"frequency_cm-1": 79, "symmetry": "A1g", "area_percent_of_strongest": 8, "kinetic_energy_and_motion": "Ba 80%, Se 20%"}, {"frequency_cm-1": 85, "symmetry": "Eg", "area_percent_of_strongest": 19, "kinetic_energy_and_motion": "Se 62%, Ba 34%"}, {"frequency_cm-1": 88, "symmetry": "A1g", "area_percent_of_strongest": 3, "kinetic_energy_and_motion": "In 29%, Ba 29%, Te 27%"}, {"frequency_cm-1": 93, "symmetry": "B1g", "area_percent_of_strongest": 19, "kinetic_energy_and_motion": "Se 94%"}, {"frequency_cm-1": 102, "symmetry": "Eg", "area_percent_of_strongest": 53, "kinetic_energy_and_motion": "Se 43%, Ba 41%, In 17%"}, {"frequency_cm-1": 103, "symmetry": "A1g", "area_percent_of_strongest": 45, "kinetic_energy_and_motion": "Ba 62%, Te 16%"}, {"frequency_cm-1": 104, "symmetry": "Eg", "area_percent_of_strongest": 3, "kinetic_energy_and_motion": "Se 47%, Ba 38%"}, {"frequency_cm-1": 108, "symmetry": "B2g", "area_percent_of_strongest": 11, "kinetic_energy_and_motion": "Se 78%"}, {"frequency_cm-1": 117, "symmetry": "A1g", "area_percent_of_strongest": 28, "kinetic_energy_and_motion": "Se 68%, Ba 24%"}, {"frequency_cm-1": 119, "symmetry": "B2g", "area_percent_of_strongest": 2, "kinetic_energy_and_motion": "Ba 78%, Te 19%"}, {"frequency_cm-1": 140, "symmetry": "Eg", "area_percent_of_strongest": 35, "kinetic_energy_and_motion": "In 51%, Te 47%"}, {"frequency_cm-1": 157, "symmetry": "A1g", "area_percent_of_strongest": 100, "kinetic_energy_and_motion": "Te 47%, Se 27%, In 23%"}, {"frequency_cm-1": 162, "symmetry": "B2g", "area_percent_of_strongest": 18, "kinetic_energy_and_motion": "Te 48%, In 24%, Se 20%"}, {"frequency_cm-1": 216, "symmetry": "Eg", "area_percent_of_strongest": 5, "kinetic_energy_and_motion": "Se 67%, In 33%; stretches In–Se"}, {"frequency_cm-1": 232, "symmetry": "B2g", "area_percent_of_strongest": "<1", "kinetic_energy_and_motion": "Se 64%, In 34%; stretches In–Se"}, {"frequency_cm-1": 241, "symmetry": "A1g", "area_percent_of_strongest": 29, "kinetic_energy_and_motion": "Se 59%, In 38%; stretches In–Se"}], "optical_modes_by_where_symmetry_allows_them": {"Raman": "6A1g + 3B1g + 5B2g + 9Eg", "infrared": "6A2u + 12Eu", "neither Raman nor infrared": "3A1u + 4A2g + 5B1u + B2u"}, "mean_electronic_permittivity": 6.29}, "ground_state": {"method": "r²SCAN+rVV10", "program": "dft", "energy_above_hull_meV_per_atom": 0, "magnetic_order": "none"}, "notes_on_the_results": {"notes": ["Its lines under 50 cm⁻¹ aren't counted among the strongest, in the shares or in the efficiencies. They lie close to the laser's own line, and their areas go nearly as the inverse square of an unsure frequency. As calculated, and in percent of the strongest line above 50 cm⁻¹, those areas are 1 at 44 and 63 at 49 cm⁻¹.", "In the vibration at 157 cm⁻¹, with the largest move of an atom taken as 0.1 Å, the first-order changes of length include +0.02 Å for In–Se (2.56 Å long), +0.12 Å for In–Te (2.82 Å long) and −0.08 to +0.03 Å for Ba–Se (3.18 to 3.51 Å long, and changing most at 3.18).", "For the three strongest lines above 50 cm⁻¹, the sites with at least 15% of the kinetic energy are: Te (47%), Se2 (27%) and In (23%) in the A1g line at 157 cm⁻¹; Se2 (43%), Ba1 (23%), Ba2 (17%) and In (17%) in the Eg line at 102 cm⁻¹; Ba2 (62%) and Te (16%) in the A1g line at 103 cm⁻¹. An element's sites are numbered in the structure's order.", "With a least direct gap of only 2.21 eV in r²SCAN+rVV10, the Raman strengths are rough, and in our test a gap of 1.2 eV gave ZnO the wrong strongest line. They grow fast as a gap narrows, so any error in the gap shows in them, and a laser of 2.33 eV that is near the real gap, or above it, gives other strengths, by resonance.", "A separate calculation of its harmonic spectrum, by frozen waves, found no imaginary mode at its own wavevectors.", "The remaining notes are on the crystal's structure and ground state.", "The ground state's band edges weren't searched for again with spin–orbit coupling, so its gap with that may be too wide."]}, "run_times": {"this_property": ["r²SCAN+rVV10 finite-difference Γ-point phonons with their ground state (26 atoms, 36 k-points): 14 s on one H100 GPU.", "r²SCAN DFPT permittivity and Born charges with their ground state (26 atoms, 36 k-points, further k-points of its own for the field's response): 73 s on 16 vCPUs (Intel Xeon).", "r²SCAN DFPT Raman tensors and χ⁽²⁾ with their ground state (26 atoms, 18 k-points, 48-point k-mesh for the density and further k-points of its own for the field's response): 9.3 min on 16 vCPUs (Intel Xeon).", "Together these used 2.8 vCPU-hours and 14 s of an H100."]}}